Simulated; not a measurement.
{"material": "amorphous Ga₀.₅Ta₀.₅O₁.₄₅N₀.₃₆ on GaN", "family": "amorphous insulators on GaN and silicon carbide", "design": {"channel": "GaN", "host": "Ga", "guest": "Ta", "share": 0.5, "nitrogen": 0.2}, "what": "one periodic stack of amorphous Ga₀.₅Ta₀.₅O₁.₄₅N₀.₃₆ and GaN(0001), with two interfaces", "formula": "Ga140Ta20H18N136O65", "method": "Quenched from the melt with the learned potential PET-MAD, and partly relaxed in r²SCAN with the channel's inner planes held. The barriers use this stack's line-up, HSE06 edges for the channel, and dielectric-dependent PBE0 edges for the vibrating glass. The channel is two mirrored halves, whose backs are capped with hydrogen and face each other across a gap.", "check_against_measurements": {"summary": "Barriers for holes were compared with 18 photoemission values from three groups, mostly of simple oxides on GaN. A change of insulator within one group's values was 0.63 eV off, against 1.03 eV for predicting no change, but among the metal oxides alone it was hardly better than predicting no change. Barriers for electrons failed the same check (1.6 eV off, no better than no change), and oxynitrides, the interface's own dipole and the other properties are unchecked.", "properties": {"barrier for holes": {"bar": "missed, with an error in a change of 0.63 eV, where 0.5 was allowed and predicting no change gives 1.03", "least_change_taken_as_resolved": "0.65 eV"}}, "failed": {"barrier for electrons": "an error in a change of 1.63 eV, against a bar of 0.50 and 1.60 for predicting no change"}}, "known_limit": "Against 12 measured cases on GaN and SiC, ten of this method's conduction edges were within about 0.8 eV, as often high as low. MgO's was about 3 eV too low, and that of an oxide of Al and Ti 1.5 eV too high. So a change in the barrier for electrons between insulators was no better than predicting none.", "caveats": ["By our own rule, a cell is partly crystallised if its cations' strongest Bragg peak is over half a perfect crystal's. Glassy ones have 0.15 to 0.4 of it, and some lie between.", "The hybrid's gaps of these glasses can miss those of real films by about 2 eV either way. Silica's is 9.9 eV against a measured 8.9 (Afanas'ev and Stesmans, 2000), and MgO's barriers on GaN are 2.3 eV for holes and 0.1 for electrons, against a measured 1.2 and 2.8 (Supardan and colleagues, 2019)."], "against_photoemission": "This very pair wasn't compared. In the check's Ga₂O₃ on GaN, the insulator's conduction edge over the channel's valence edge is 0.38 eV below one group's measured value, and the barrier for holes is within 0.1 eV of one group's measured value. In the check's Ta₂O₅ on GaN, the insulator's conduction edge over the channel's valence edge is 0.78 eV above one group's measured value, and the barrier for holes is 0.44 eV above one group's measured value. Nitrogen moves the valence edge, and this design may miss by another amount.", "quench_ps": 13.8, "partly_crystallised": false, "strongest_bragg_peak_of_the_cations": 0.244, "barriers_ev": {"electrons": 1.068, "holes": 0.455}, "r2scan_gap_at_one_k_point_ev": 2.176, "largest_force_left_ev_angstrom": 0.243, "structure_from_learned_potential": {"lattice_angstrom": [[9.567, 5.524, 0.0], [-9.567, 5.524, 0.0], [0.0, 0.0, 46.669]], "sites_fractional": [["Ga", 0.9984, 0.497, 0.5989], ["Ga", 0.1661, 0.8295, 0.6046], ["Ga", 0.0048, 0.9984, 0.6024], ["Ga", 0.1674, 0.3297, 0.5992], ["Ga", 0.3286, 0.6646, 0.5989], ["Ga", 0.3355, 0.1648, 0.6001], ["Ga", 0.4977, 0.5025, 0.6001], ["Ga", 0.6654, 0.8344, 0.5997], ["Ga", 0.5017, 0.9991, 0.6014], ["Ga", 0.6655, 0.336, 0.6034], ["Ga", 0.8331, 0.6678, 0.6004], ["Ga", 0.8325, 0.163, 0.5999], ["N", 0.1637, 0.6652, 0.587], ["N", 0.3333, 0.9959, 0.5886], ["N", 0.1686, 0.1623, 0.5866], ["N", 0.3322, 0.5, 0.5861], ["N", 0.498, 0.833, 0.5868], ["N", 0.5016, 0.3361, 0.5873], ["N", 0.666, 0.668, 0.5871], ["N", 0.8355, 0.9974, 0.5876], ["N", 0.6672, 0.1696, 0.5882], ["N", 0.8307, 0.4996, 0.5876], ["N", 0.0021, 0.8301, 0.5878], ["N", 0.9987, 0.3285, 0.5863], ["Ga", 0.1662, 0.6673, 0.5454], ["Ga", 0.3327, 0.9987, 0.5462], ["Ga", 0.1667, 0.1655, 0.5453], ["Ga", 0.3333, 0.4998, 0.5448], ["Ga", 0.4998, 0.8337, 0.5451], ["Ga", 0.5006, 0.3337, 0.5457], ["Ga", 0.6667, 0.6668, 0.5453], ["Ga", 0.8345, 0.9997, 0.5456], ["Ga", 0.6667, 0.1677, 0.546], ["Ga", 0.8323, 0.4996, 0.5457], ["Ga", 0.001, 0.8331, 0.5461], ["Ga", 1.0, 0.3325, 0.545], ["N", 0.0, 0.5, 0.5318], ["N", 0.1667, 0.8333, 0.5318], ["N", 0.0, 0.0, 0.5318], ["N", 0.1667, 0.3333, 0.5318], ["N", 0.3333, 0.6667, 0.5318], ["N", 0.3333, 0.1667, 0.5318], ["N", 0.5, 0.5, 0.5318], ["N", 0.6667, 0.8333, 0.5318], ["N", 0.5, 0.0, 0.5318], ["N", 0.6667, 0.3333, 0.5318], ["N", 0.8333, 0.6667, 0.5318], ["N", 0.8333, 0.1667, 0.5318], ["Ga", 0.0, 0.5, 0.4899], ["Ga", 0.1667, 0.8333, 0.4899], ["Ga", 0.0, 0.0, 0.4899], ["Ga", 0.1667, 0.3333, 0.4899], ["Ga", 0.3333, 0.6667, 0.4899], ["Ga", 0.3333, 0.1667, 0.4899], ["Ga", 0.5, 0.5, 0.4899], ["Ga", 0.6667, 0.8333, 0.4899], ["Ga", 0.5, 0.0, 0.4899], ["Ga", 0.6667, 0.3333, 0.4899], ["Ga", 0.8333, 0.6667, 0.4899], ["Ga", 0.8333, 0.1667, 0.4899], ["N", 0.1667, 0.6667, 0.4762], ["N", 0.3333, 1.0, 0.4762], ["N", 0.1667, 0.1667, 0.4762], ["N", 0.3333, 0.5, 0.4762], ["N", 0.5, 0.8333, 0.4762], ["N", 0.5, 0.3333, 0.4762], ["N", 0.6667, 0.6667, 0.4762], ["N", 0.8333, 1.0, 0.4762], ["N", 0.6667, 0.1667, 0.4762], ["N", 0.8333, 0.5, 0.4762], ["N", 0.0, 0.8333, 0.4762], ["N", 1.0, 0.3333, 0.4762], ["Ga", 0.1667, 0.6667, 0.4342], ["Ga", 0.3333, 1.0, 0.4342], ["Ga", 0.1667, 0.1667, 0.4342], ["Ga", 0.3333, 0.5, 0.4342], ["Ga", 0.5, 0.8333, 0.4342], ["Ga", 0.5, 0.3333, 0.4342], ["Ga", 0.6667, 0.6667, 0.4342], ["Ga", 0.8333, 1.0, 0.4342], ["Ga", 0.6667, 0.1667, 0.4342], ["Ga", 0.8333, 0.5, 0.4342], ["Ga", 0.0, 0.8333, 0.4342], ["Ga", 1.0, 0.3333, 0.4342], ["N", 0.0, 0.5, 0.4205], ["N", 0.1667, 0.8333, 0.4205], ["N", 0.0, 0.0, 0.4205], ["N", 0.1667, 0.3333, 0.4205], ["N", 0.3333, 0.6667, 0.4205], ["N", 0.3333, 0.1667, 0.4205], ["N", 0.5, 0.5, 0.4205], ["N", 0.6667, 0.8333, 0.4205], ["N", 0.5, 0.0, 0.4205], ["N", 0.6667, 0.3333, 0.4205], ["N", 0.8333, 0.6667, 0.4205], ["N", 0.8333, 0.1667, 0.4205], ["Ga", 0.0, 0.5, 0.3786], ["Ga", 0.1667, 0.8333, 0.3786], ["Ga", 0.0, 0.0, 0.3786], ["Ga", 0.1667, 0.3333, 0.3786], ["Ga", 0.3333, 0.6667, 0.3786], ["Ga", 0.3333, 0.1667, 0.3786], ["Ga", 0.5, 0.5, 0.3786], ["Ga", 0.6667, 0.8333, 0.3786], ["Ga", 0.5, 0.0, 0.3786], ["Ga", 0.6667, 0.3333, 0.3786], ["Ga", 0.8333, 0.6667, 0.3786], ["Ga", 0.8333, 0.1667, 0.3786], ["N", 0.1667, 0.6667, 0.3649], ["N", 0.3333, 1.0, 0.3649], ["N", 0.1667, 0.1667, 0.3649], ["N", 0.3333, 0.5, 0.3649], ["N", 0.5, 0.8333, 0.3649], ["N", 0.5, 0.3333, 0.3649], ["N", 0.6667, 0.6667, 0.3649], ["N", 0.8333, 1.0, 0.3649], ["N", 0.6667, 0.1667, 0.3649], ["N", 0.8333, 0.5, 0.3649], ["N", 0.0, 0.8333, 0.3649], ["N", 1.0, 0.3333, 0.3649], ["H", 0.3333, 1.0, 0.343], ["H", 0.1667, 0.1667, 0.343], ["H", 0.3333, 0.5, 0.343], ["H", 0.5, 0.8333, 0.343], ["H", 0.6667, 0.6667, 0.343], ["H", 0.6667, 0.1667, 0.343], ["H", 0.8333, 0.5, 0.343], ["H", 0.0, 0.8333, 0.343], ["H", 1.0, 0.3333, 0.343], ["Ga", 0.0022, 0.4983, 0.0027], ["Ga", 0.1689, 0.8371, 0.0001], ["Ga", 0.003, 0.0057, 0.9995], ["Ga", 0.1696, 0.3334, 0.001], ["Ga", 0.334, 0.6656, 0.9984], ["Ga", 0.3403, 0.1693, 0.0006], ["Ga", 0.5046, 0.5002, 0.9985], ["Ga", 0.6759, 0.8343, 0.9984], ["Ga", 0.5059, 0.0018, 0.0021], ["Ga", 0.6724, 0.3351, 0.0014], ["Ga", 0.8421, 0.6654, 0.9991], ["Ga", 0.8334, 0.1649, 0.001], ["N", 0.17, 0.6695, 0.0134], ["N", 0.3369, 0.0007, 0.0141], ["N", 0.1724, 0.1686, 0.0133], ["N", 0.3383, 0.5028, 0.0128], ["N", 0.5041, 0.8302, 0.0124], ["N", 0.5055, 0.3364, 0.0145], ["N", 0.6724, 0.6655, 0.0124], ["N", 0.8359, 0.0002, 0.0146], ["N", 0.6689, 0.1678, 0.0146], ["N", 0.8378, 0.5008, 0.015], ["N", 0.0039, 0.8383, 0.0129], ["N", 0.0016, 0.3307, 0.0145], ["Ga", 0.1678, 0.6676, 0.0556], ["Ga", 0.3336, 0.0003, 0.0558], ["Ga", 0.1673, 0.1666, 0.0555], ["Ga", 0.3348, 0.5009, 0.0552], ["Ga", 0.5009, 0.8321, 0.055], ["Ga", 0.5008, 0.3343, 0.0557], ["Ga", 0.6674, 0.6664, 0.0547], ["Ga", 0.8334, 0.9995, 0.0558], ["Ga", 0.6672, 0.1671, 0.0562], ["Ga", 0.8335, 0.5005, 0.0563], ["Ga", 0.0003, 0.8341, 0.0552], ["Ga", 0.9999, 0.3324, 0.0561], ["N", 0.0, 0.5, 0.0694], ["N", 0.1667, 0.8333, 0.0694], ["N", 0.0, 0.0, 0.0694], ["N", 0.1667, 0.3333, 0.0694], ["N", 0.3333, 0.6667, 0.0694], ["N", 0.3333, 0.1667, 0.0694], ["N", 0.5, 0.5, 0.0694], ["N", 0.6667, 0.8333, 0.0694], ["N", 0.5, 0.0, 0.0694], ["N", 0.6667, 0.3333, 0.0694], ["N", 0.8333, 0.6667, 0.0694], ["N", 0.8333, 0.1667, 0.0694], ["Ga", 0.0, 0.5, 0.1113], ["Ga", 0.1667, 0.8333, 0.1113], ["Ga", 0.0, 0.0, 0.1113], ["Ga", 0.1667, 0.3333, 0.1113], ["Ga", 0.3333, 0.6667, 0.1113], ["Ga", 0.3333, 0.1667, 0.1113], ["Ga", 0.5, 0.5, 0.1113], ["Ga", 0.6667, 0.8333, 0.1113], ["Ga", 0.5, 0.0, 0.1113], ["Ga", 0.6667, 0.3333, 0.1113], ["Ga", 0.8333, 0.6667, 0.1113], ["Ga", 0.8333, 0.1667, 0.1113], ["N", 0.1667, 0.6667, 0.125], ["N", 0.3333, 1.0, 0.125], ["N", 0.1667, 0.1667, 0.125], ["N", 0.3333, 0.5, 0.125], ["N", 0.5, 0.8333, 0.125], ["N", 0.5, 0.3333, 0.125], ["N", 0.6667, 0.6667, 0.125], ["N", 0.8333, 1.0, 0.125], ["N", 0.6667, 0.1667, 0.125], ["N", 0.8333, 0.5, 0.125], ["N", 0.0, 0.8333, 0.125], ["N", 1.0, 0.3333, 0.125], ["Ga", 0.1667, 0.6667, 0.167], ["Ga", 0.3333, 1.0, 0.167], ["Ga", 0.1667, 0.1667, 0.167], ["Ga", 0.3333, 0.5, 0.167], ["Ga", 0.5, 0.8333, 0.167], ["Ga", 0.5, 0.3333, 0.167], ["Ga", 0.6667, 0.6667, 0.167], ["Ga", 0.8333, 1.0, 0.167], ["Ga", 0.6667, 0.1667, 0.167], ["Ga", 0.8333, 0.5, 0.167], ["Ga", 0.0, 0.8333, 0.167], ["Ga", 1.0, 0.3333, 0.167], ["N", 0.0, 0.5, 0.1807], ["N", 0.1667, 0.8333, 0.1807], ["N", 0.0, 0.0, 0.1807], ["N", 0.1667, 0.3333, 0.1807], ["N", 0.3333, 0.6667, 0.1807], ["N", 0.3333, 0.1667, 0.1807], ["N", 0.5, 0.5, 0.1807], ["N", 0.6667, 0.8333, 0.1807], ["N", 0.5, 0.0, 0.1807], ["N", 0.6667, 0.3333, 0.1807], ["N", 0.8333, 0.6667, 0.1807], ["N", 0.8333, 0.1667, 0.1807], ["Ga", 0.0, 0.5, 0.2226], ["Ga", 0.1667, 0.8333, 0.2226], ["Ga", 0.0, 0.0, 0.2226], ["Ga", 0.1667, 0.3333, 0.2226], ["Ga", 0.3333, 0.6667, 0.2226], ["Ga", 0.3333, 0.1667, 0.2226], ["Ga", 0.5, 0.5, 0.2226], ["Ga", 0.6667, 0.8333, 0.2226], ["Ga", 0.5, 0.0, 0.2226], ["Ga", 0.6667, 0.3333, 0.2226], ["Ga", 0.8333, 0.6667, 0.2226], ["Ga", 0.8333, 0.1667, 0.2226], ["N", 0.1667, 0.6667, 0.2363], ["N", 0.3333, 1.0, 0.2363], ["N", 0.1667, 0.1667, 0.2363], ["N", 0.3333, 0.5, 0.2363], ["N", 0.5, 0.8333, 0.2363], ["N", 0.5, 0.3333, 0.2363], ["N", 0.6667, 0.6667, 0.2363], ["N", 0.8333, 1.0, 0.2363], ["N", 0.6667, 0.1667, 0.2363], ["N", 0.8333, 0.5, 0.2363], ["N", 0.0, 0.8333, 0.2363], ["N", 1.0, 0.3333, 0.2363], ["H", 0.3333, 1.0, 0.2582], ["H", 0.1667, 0.1667, 0.2582], ["H", 0.3333, 0.5, 0.2582], ["H", 0.5, 0.8333, 0.2582], ["H", 0.6667, 0.6667, 0.2582], ["H", 0.6667, 0.1667, 0.2582], ["H", 0.8333, 0.5, 0.2582], ["H", 0.0, 0.8333, 0.2582], ["H", 1.0, 0.3333, 0.2582], ["O", 0.0067, 0.493, 0.911], ["O", 0.1683, 0.802, 0.6427], ["Ta", 0.6316, 0.8823, 0.7824], ["O", 0.3093, 0.927, 0.8222], ["N", 0.6611, 0.3505, 0.6455], ["Ta", 0.88, 0.9796, 0.7201], ["Ga", 0.3634, 0.9783, 0.7294], ["O", 0.4994, 0.9829, 0.9618], ["O", 0.9873, 0.7496, 0.6892], ["O", 0.5129, 0.2624, 0.7859], ["Ta", 0.1489, 0.487, 0.9396], ["N", 0.3869, 0.5791, 0.6965], ["O", 0.8101, 0.1396, 0.9622], ["O", 0.4659, 0.4744, 0.8671], ["Ta", 0.6807, 0.0065, 0.6667], ["Ta", 0.8789, 0.0615, 0.9359], ["Ga", 0.3395, 0.8376, 0.7915], ["Ga", 0.2474, 0.1314, 0.7081], ["O", 0.6969, 0.0058, 0.9087], ["O", 0.3657, 0.1884, 0.6397], ["N", 0.4893, 0.5137, 0.6423], ["O", 0.1197, 0.1458, 0.85], ["N", 0.4142, 0.4108, 0.751], ["O", 0.3804, 0.1912, 0.9621], ["O", 0.6355, 0.8387, 0.6397], ["O", 0.0018, 0.8788, 0.8336], ["Ga", 0.4833, 0.142, 0.6626], ["N", 0.5217, 0.7278, 0.754], ["Ta", 0.344, 0.8524, 0.9431], ["O", 0.7073, 0.5691, 0.7518], ["O", 0.7375, 0.7105, 0.8601], ["N", 0.3246, 0.0254, 0.6911], ["Ta", 0.4699, 0.6713, 0.661], ["O", 0.7661, 0.2828, 0.9031], ["Ga", 0.1928, 0.8298, 0.6806], ["O", 0.0226, 0.9803, 0.6404], ["O", 0.9178, 0.4009, 0.7913], ["O", 0.5303, 0.0193, 0.6413], ["O", 0.3607, 0.3037, 0.6909], ["O", 0.2473, 0.969, 0.8698], ["O", 0.1688, 0.6816, 0.7899], ["Ga", 0.3246, 0.3263, 0.6533], ["O", 0.4832, 0.8231, 0.8092], ["Ta", 0.7169, 0.8602, 0.8829], ["Ga", 0.6482, 0.51, 0.6572], ["Ga", 0.8103, 0.7667, 0.9412], ["N", 0.5713, 0.0692, 0.8608], ["O", 0.4946, 0.2043, 0.91], ["N", 0.299, 0.665, 0.9549], ["O", 0.1841, 0.0395, 0.7931], ["Ta", 0.375, 0.9112, 0.8594], ["O", 0.7612, 0.9682, 0.8502], ["O", 0.5033, 0.4808, 0.9586], ["Ta", 0.84, 0.4939, 0.9364], ["Ta", 0.5513, 0.5702, 0.7697], ["O", 0.9812, 0.4559, 0.6373], ["O", 0.638, 0.1498, 0.6844], ["O", 0.8062, 0.4451, 0.7022], ["Ga", 0.6639, 0.5297, 0.8766], ["O", 0.1984, 0.861, 0.9596], ["O", 0.3251, 0.7233, 0.8616], ["O", 0.7954, 0.0868, 0.7017], ["O", 0.2486, 0.4894, 0.9043], ["Ga", 0.8238, 0.7519, 0.8244], ["Ta", 0.183, 0.0224, 0.8349], ["Ga", 0.8717, 0.2194, 0.7789], ["Ta", 0.978, 0.5834, 0.7844], ["O", 0.5358, 0.8477, 0.6878], ["N", 0.6877, 0.3516, 0.9602], ["N", 0.874, 0.6601, 0.9586], ["O", 0.3573, 0.2082, 0.8273], ["O", 0.2362, 0.3152, 0.7972], ["N", 0.1668, 0.3148, 0.6389], ["O", 0.2305, 0.4609, 0.8432], ["Ta", 0.3243, 0.2227, 0.7814], ["O", 0.6523, 0.562, 0.6958], ["O", 0.3051, 0.1151, 0.744], ["O", 0.5255, 0.5137, 0.8074], ["O", 0.9276, 0.2782, 0.742], ["O", 0.166, 0.3611, 0.9619], ["O", 0.8101, 0.8952, 0.6823], ["Ga", 0.503, 0.3795, 0.8343], ["O", 0.6568, 0.2196, 0.7426], ["O", 0.7165, 0.8435, 0.9597], ["O", 0.7877, 0.9927, 0.7534], ["N", 0.6973, 0.0979, 0.7973], ["Ga", 0.9395, 0.3249, 0.8881], ["N", 0.8575, 0.8889, 0.9104], ["Ta", 0.5256, 0.3364, 0.9416], ["O", 0.9639, 0.611, 0.7448], ["Ga", 0.0168, 0.3111, 0.6535], ["O", 0.7222, 0.7917, 0.7974], ["O", 0.9741, 0.1671, 0.7999], ["O", 0.5298, 0.7215, 0.8893], ["Ga", 0.4154, 0.7295, 0.7211], ["O", 0.9398, 0.3418, 0.6842], ["Ga", 0.9181, 0.8309, 0.662], ["Ta", 0.3572, 0.5669, 0.8723], ["O", 0.9877, 0.2248, 0.9141], ["O", 0.8703, 0.635, 0.8052], ["O", 0.9979, 0.4862, 0.9627], ["Ga", 0.7488, 0.1253, 0.8379], ["O", 0.2796, 0.7845, 0.7137], ["N", 0.4483, 0.955, 0.7615], ["O", 0.8089, 0.6652, 0.6408], ["O", 0.3305, 0.6613, 0.639], ["Ga", 0.5694, 0.1381, 0.7775], ["Ta", 0.8323, 0.6258, 0.7205], ["Ga", 0.8378, 0.4106, 0.6629], ["O", 0.402, 0.9155, 0.9048], ["Ga", 0.4483, 0.4649, 0.7128], ["O", 0.666, 0.416, 0.8493], ["Ta", 0.0918, 0.2733, 0.8296], ["Ta", 0.5997, 0.1155, 0.9006], ["N", 0.7023, 0.5023, 0.9134], ["Ta", 0.7944, 0.2616, 0.7161], ["O", 0.8339, 0.1446, 0.6407], ["O", 0.0002, 0.0375, 0.9605], ["O", 0.0683, 0.098, 0.713], ["O", 0.8732, 0.8127, 0.7305], ["N", 0.93, 0.274, 0.85]]}, "structure_after_r2scan": {"lattice_angstrom": [[9.567, 5.524, 0.0], [-9.567, 5.524, 0.0], [0.0, 0.0, 46.669]], "sites_fractional": [["Ga", 0.9971, 0.497, 0.5992], ["Ga", 0.1647, 0.8294, 0.6048], ["Ga", 0.0036, 0.9985, 0.6026], ["Ga", 0.165, 0.3296, 0.5999], ["Ga", 0.3272, 0.6644, 0.5991], ["Ga", 0.334, 0.1649, 0.6004], ["Ga", 0.4956, 0.5018, 0.6004], ["Ga", 0.6635, 0.8338, 0.6002], ["Ga", 0.5, 0.9992, 0.6017], ["Ga", 0.6641, 0.3364, 0.6038], ["Ga", 0.832, 0.6685, 0.6009], ["Ga", 0.8305, 0.1624, 0.6003], ["N", 0.1625, 0.6653, 0.5872], ["N", 0.3319, 0.9962, 0.5888], ["N", 0.1673, 0.1629, 0.5869], ["N", 0.3304, 0.4995, 0.5863], ["N", 0.4967, 0.8331, 0.587], ["N", 0.5001, 0.3359, 0.5875], ["N", 0.6643, 0.6677, 0.5874], ["N", 0.8336, 0.9971, 0.5879], ["N", 0.6658, 0.1695, 0.5884], ["N", 0.8298, 0.5003, 0.5879], ["N", 0.0009, 0.8303, 0.588], ["N", 0.9967, 0.3283, 0.5866], ["Ga", 0.166, 0.6674, 0.5456], ["Ga", 0.3325, 0.9987, 0.5463], ["Ga", 0.1666, 0.1657, 0.5455], ["Ga", 0.333, 0.4998, 0.545], ["Ga", 0.4997, 0.8338, 0.5453], ["Ga", 0.5005, 0.3338, 0.5458], ["Ga", 0.6665, 0.6668, 0.5455], ["Ga", 0.8342, 0.9997, 0.5458], ["Ga", 0.6666, 0.1678, 0.5461], ["Ga", 0.8321, 0.4998, 0.5459], ["Ga", 0.0008, 0.8331, 0.5463], ["Ga", 0.9998, 0.3325, 0.5451], ["N", 0.0, 0.5, 0.5318], ["N", 0.1667, 0.8333, 0.5318], ["N", 0.0, 0.0, 0.5318], ["N", 0.1667, 0.3333, 0.5318], ["N", 0.3333, 0.6667, 0.5318], ["N", 0.3333, 0.1667, 0.5318], ["N", 0.5, 0.5, 0.5318], ["N", 0.6667, 0.8333, 0.5318], ["N", 0.5, 0.0, 0.5318], ["N", 0.6667, 0.3333, 0.5318], ["N", 0.8333, 0.6667, 0.5318], ["N", 0.8333, 0.1667, 0.5318], ["Ga", 0.0, 0.5, 0.4899], ["Ga", 0.1667, 0.8333, 0.4899], ["Ga", 0.0, 0.0, 0.4899], ["Ga", 0.1667, 0.3333, 0.4899], ["Ga", 0.3333, 0.6667, 0.4899], ["Ga", 0.3333, 0.1667, 0.4899], ["Ga", 0.5, 0.5, 0.4899], ["Ga", 0.6667, 0.8333, 0.4899], ["Ga", 0.5, 0.0, 0.4899], ["Ga", 0.6667, 0.3333, 0.4899], ["Ga", 0.8333, 0.6667, 0.4899], ["Ga", 0.8333, 0.1667, 0.4899], ["N", 0.1667, 0.6667, 0.4762], ["N", 0.3333, 1.0, 0.4762], ["N", 0.1667, 0.1667, 0.4762], ["N", 0.3333, 0.5, 0.4762], ["N", 0.5, 0.8333, 0.4762], ["N", 0.5, 0.3333, 0.4762], ["N", 0.6667, 0.6667, 0.4762], ["N", 0.8333, 1.0, 0.4762], ["N", 0.6667, 0.1667, 0.4762], ["N", 0.8333, 0.5, 0.4762], ["N", 0.0, 0.8333, 0.4762], ["N", 1.0, 0.3333, 0.4762], ["Ga", 0.1667, 0.6667, 0.4342], ["Ga", 0.3333, 1.0, 0.4342], ["Ga", 0.1667, 0.1667, 0.4342], ["Ga", 0.3333, 0.5, 0.4342], ["Ga", 0.5, 0.8333, 0.4342], ["Ga", 0.5, 0.3333, 0.4342], ["Ga", 0.6667, 0.6667, 0.4342], ["Ga", 0.8333, 1.0, 0.4342], ["Ga", 0.6667, 0.1667, 0.4342], ["Ga", 0.8333, 0.5, 0.4342], ["Ga", 0.0, 0.8333, 0.4342], ["Ga", 1.0, 0.3333, 0.4342], ["N", 0.0, 0.5, 0.4205], ["N", 0.1667, 0.8333, 0.4205], ["N", 0.0, 0.0, 0.4205], ["N", 0.1667, 0.3333, 0.4205], ["N", 0.3333, 0.6667, 0.4205], ["N", 0.3333, 0.1667, 0.4205], ["N", 0.5, 0.5, 0.4205], ["N", 0.6667, 0.8333, 0.4205], ["N", 0.5, 0.0, 0.4205], ["N", 0.6667, 0.3333, 0.4205], ["N", 0.8333, 0.6667, 0.4205], ["N", 0.8333, 0.1667, 0.4205], ["Ga", 0.0, 0.5, 0.3786], ["Ga", 0.1667, 0.8333, 0.3786], ["Ga", 0.0, 0.0, 0.3786], ["Ga", 0.1667, 0.3333, 0.3786], ["Ga", 0.3333, 0.6667, 0.3786], ["Ga", 0.3333, 0.1667, 0.3786], ["Ga", 0.5, 0.5, 0.3786], ["Ga", 0.6667, 0.8333, 0.3786], ["Ga", 0.5, 0.0, 0.3786], ["Ga", 0.6667, 0.3333, 0.3786], ["Ga", 0.8333, 0.6667, 0.3786], ["Ga", 0.8333, 0.1667, 0.3786], ["N", 0.1667, 0.6667, 0.3649], ["N", 0.3333, 1.0, 0.3649], ["N", 0.1667, 0.1667, 0.3649], ["N", 0.3333, 0.5, 0.3649], ["N", 0.5, 0.8333, 0.3649], ["N", 0.5, 0.3333, 0.3649], ["N", 0.6667, 0.6667, 0.3649], ["N", 0.8333, 1.0, 0.3649], ["N", 0.6667, 0.1667, 0.3649], ["N", 0.8333, 0.5, 0.3649], ["N", 0.0, 0.8333, 0.3649], ["N", 1.0, 0.3333, 0.3649], ["H", 0.3333, 1.0, 0.343], ["H", 0.1667, 0.1667, 0.343], ["H", 0.3333, 0.5, 0.343], ["H", 0.5, 0.8333, 0.343], ["H", 0.6667, 0.6667, 0.343], ["H", 0.6667, 0.1667, 0.343], ["H", 0.8333, 0.5, 0.343], ["H", 0.0, 0.8333, 0.343], ["H", 1.0, 0.3333, 0.343], ["Ga", 0.9989, 0.4979, 0.0026], ["Ga", 0.1668, 0.8372, 0.0002], ["Ga", 0.0009, 0.0062, 0.9992], ["Ga", 0.1676, 0.334, 0.0011], ["Ga", 0.3312, 0.666, 0.9981], ["Ga", 0.3388, 0.1696, 0.0007], ["Ga", 0.5021, 0.5006, 0.9987], ["Ga", 0.6737, 0.8339, 0.9984], ["Ga", 0.5035, 0.001, 0.0019], ["Ga", 0.6699, 0.3359, 0.0006], ["Ga", 0.8403, 0.666, 0.9985], ["Ga", 0.8307, 0.1636, 0.0009], ["N", 0.1673, 0.6691, 0.0135], ["N", 0.3355, 0.0009, 0.0141], ["N", 0.1708, 0.1691, 0.0133], ["N", 0.336, 0.5035, 0.0129], ["N", 0.502, 0.8301, 0.0124], ["N", 0.5039, 0.3368, 0.0145], ["N", 0.6709, 0.6656, 0.0125], ["N", 0.8342, 0.9998, 0.0147], ["N", 0.6666, 0.1682, 0.0143], ["N", 0.8352, 0.5008, 0.0149], ["N", 0.0021, 0.8389, 0.0128], ["N", 0.999, 0.3302, 0.0145], ["Ga", 0.1674, 0.6675, 0.0555], ["Ga", 0.3335, 0.0003, 0.0558], ["Ga", 0.167, 0.1666, 0.0554], ["Ga", 0.3345, 0.5012, 0.0551], ["Ga", 0.5006, 0.832, 0.0549], ["Ga", 0.5008, 0.3344, 0.0557], ["Ga", 0.6673, 0.6664, 0.0546], ["Ga", 0.8333, 0.9995, 0.0557], ["Ga", 0.6669, 0.1674, 0.0559], ["Ga", 0.833, 0.5005, 0.056], ["Ga", 0.9998, 0.8341, 0.055], ["Ga", 0.9995, 0.3323, 0.056], ["N", 0.0, 0.5, 0.0694], ["N", 0.1667, 0.8333, 0.0694], ["N", 0.0, 0.0, 0.0694], ["N", 0.1667, 0.3333, 0.0694], ["N", 0.3333, 0.6667, 0.0694], ["N", 0.3333, 0.1667, 0.0694], ["N", 0.5, 0.5, 0.0694], ["N", 0.6667, 0.8333, 0.0694], ["N", 0.5, 0.0, 0.0694], ["N", 0.6667, 0.3333, 0.0694], ["N", 0.8333, 0.6667, 0.0694], ["N", 0.8333, 0.1667, 0.0694], ["Ga", 0.0, 0.5, 0.1113], ["Ga", 0.1667, 0.8333, 0.1113], ["Ga", 0.0, 0.0, 0.1113], ["Ga", 0.1667, 0.3333, 0.1113], ["Ga", 0.3333, 0.6667, 0.1113], ["Ga", 0.3333, 0.1667, 0.1113], ["Ga", 0.5, 0.5, 0.1113], ["Ga", 0.6667, 0.8333, 0.1113], ["Ga", 0.5, 0.0, 0.1113], ["Ga", 0.6667, 0.3333, 0.1113], ["Ga", 0.8333, 0.6667, 0.1113], ["Ga", 0.8333, 0.1667, 0.1113], ["N", 0.1667, 0.6667, 0.125], ["N", 0.3333, 1.0, 0.125], ["N", 0.1667, 0.1667, 0.125], ["N", 0.3333, 0.5, 0.125], ["N", 0.5, 0.8333, 0.125], ["N", 0.5, 0.3333, 0.125], ["N", 0.6667, 0.6667, 0.125], ["N", 0.8333, 1.0, 0.125], ["N", 0.6667, 0.1667, 0.125], ["N", 0.8333, 0.5, 0.125], ["N", 0.0, 0.8333, 0.125], ["N", 1.0, 0.3333, 0.125], ["Ga", 0.1667, 0.6667, 0.167], ["Ga", 0.3333, 1.0, 0.167], ["Ga", 0.1667, 0.1667, 0.167], ["Ga", 0.3333, 0.5, 0.167], ["Ga", 0.5, 0.8333, 0.167], ["Ga", 0.5, 0.3333, 0.167], ["Ga", 0.6667, 0.6667, 0.167], ["Ga", 0.8333, 1.0, 0.167], ["Ga", 0.6667, 0.1667, 0.167], ["Ga", 0.8333, 0.5, 0.167], ["Ga", 0.0, 0.8333, 0.167], ["Ga", 1.0, 0.3333, 0.167], ["N", 0.0, 0.5, 0.1807], ["N", 0.1667, 0.8333, 0.1807], ["N", 0.0, 0.0, 0.1807], ["N", 0.1667, 0.3333, 0.1807], ["N", 0.3333, 0.6667, 0.1807], ["N", 0.3333, 0.1667, 0.1807], ["N", 0.5, 0.5, 0.1807], ["N", 0.6667, 0.8333, 0.1807], ["N", 0.5, 0.0, 0.1807], ["N", 0.6667, 0.3333, 0.1807], ["N", 0.8333, 0.6667, 0.1807], ["N", 0.8333, 0.1667, 0.1807], ["Ga", 0.0, 0.5, 0.2226], ["Ga", 0.1667, 0.8333, 0.2226], ["Ga", 0.0, 0.0, 0.2226], ["Ga", 0.1667, 0.3333, 0.2226], ["Ga", 0.3333, 0.6667, 0.2226], ["Ga", 0.3333, 0.1667, 0.2226], ["Ga", 0.5, 0.5, 0.2226], ["Ga", 0.6667, 0.8333, 0.2226], ["Ga", 0.5, 0.0, 0.2226], ["Ga", 0.6667, 0.3333, 0.2226], ["Ga", 0.8333, 0.6667, 0.2226], ["Ga", 0.8333, 0.1667, 0.2226], ["N", 0.1667, 0.6667, 0.2363], ["N", 0.3333, 1.0, 0.2363], ["N", 0.1667, 0.1667, 0.2363], ["N", 0.3333, 0.5, 0.2363], ["N", 0.5, 0.8333, 0.2363], ["N", 0.5, 0.3333, 0.2363], ["N", 0.6667, 0.6667, 0.2363], ["N", 0.8333, 1.0, 0.2363], ["N", 0.6667, 0.1667, 0.2363], ["N", 0.8333, 0.5, 0.2363], ["N", 0.0, 0.8333, 0.2363], ["N", 1.0, 0.3333, 0.2363], ["H", 0.3333, 1.0, 0.2582], ["H", 0.1667, 0.1667, 0.2582], ["H", 0.3333, 0.5, 0.2582], ["H", 0.5, 0.8333, 0.2582], ["H", 0.6667, 0.6667, 0.2582], ["H", 0.6667, 0.1667, 0.2582], ["H", 0.8333, 0.5, 0.2582], ["H", 0.0, 0.8333, 0.2582], ["H", 1.0, 0.3333, 0.2582], ["O", 0.9976, 0.4966, 0.9112], ["O", 0.1664, 0.8046, 0.643], ["Ta", 0.6227, 0.8846, 0.783], ["O", 0.3049, 0.9399, 0.8217], ["N", 0.6595, 0.3532, 0.6458], ["Ta", 0.8758, 0.9851, 0.7209], ["Ga", 0.3573, 0.9792, 0.7295], ["O", 0.4889, 0.9751, 0.9619], ["O", 0.983, 0.7558, 0.6898], ["O", 0.5144, 0.2678, 0.7883], ["Ta", 0.1393, 0.4852, 0.9399], ["N", 0.3827, 0.5815, 0.6967], ["O", 0.7966, 0.1295, 0.9627], ["O", 0.4522, 0.4772, 0.8721], ["Ta", 0.6754, 0.0063, 0.6674], ["Ta", 0.8707, 0.0584, 0.9358], ["Ga", 0.3331, 0.8448, 0.7918], ["Ga", 0.2447, 0.1357, 0.7094], ["O", 0.6941, 0.0109, 0.9073], ["O", 0.3625, 0.1882, 0.64], ["N", 0.4851, 0.5126, 0.6426], ["O", 0.1102, 0.1486, 0.8516], ["N", 0.4112, 0.4161, 0.7516], ["O", 0.378, 0.1927, 0.9623], ["O", 0.6316, 0.8371, 0.6402], ["O", 0.9918, 0.8796, 0.8341], ["Ga", 0.4764, 0.1394, 0.6632], ["N", 0.5119, 0.7306, 0.7549], ["Ta", 0.3353, 0.8502, 0.9424], ["O", 0.7007, 0.5744, 0.7517], ["O", 0.7226, 0.705, 0.86], ["N", 0.3184, 0.0279, 0.6918], ["Ta", 0.4652, 0.6708, 0.661], ["O", 0.7567, 0.2848, 0.9044], ["Ga", 0.1872, 0.8334, 0.6808], ["O", 0.0185, 0.9827, 0.6407], ["O", 0.9168, 0.4028, 0.7922], ["O", 0.5256, 0.0185, 0.6417], ["O", 0.3565, 0.3061, 0.6916], ["O", 0.2362, 0.9699, 0.8694], ["O", 0.1616, 0.6905, 0.7905], ["Ga", 0.3216, 0.3257, 0.6537], ["O", 0.4767, 0.8314, 0.8103], ["Ta", 0.706, 0.8582, 0.8819], ["Ga", 0.6452, 0.5114, 0.6573], ["Ga", 0.7941, 0.7555, 0.9398], ["N", 0.5636, 0.0717, 0.8603], ["O", 0.4872, 0.207, 0.9093], ["N", 0.2902, 0.6634, 0.9555], ["O", 0.168, 0.0455, 0.7932], ["Ta", 0.365, 0.912, 0.8588], ["O", 0.7517, 0.9659, 0.849], ["O", 0.4978, 0.4826, 0.9591], ["Ta", 0.8309, 0.4942, 0.9353], ["Ta", 0.5476, 0.5748, 0.7707], ["O", 0.9796, 0.4561, 0.6376], ["O", 0.6297, 0.1482, 0.6851], ["O", 0.8042, 0.45, 0.7022], ["Ga", 0.6377, 0.5185, 0.8758], ["O", 0.1941, 0.8616, 0.9601], ["O", 0.3087, 0.7243, 0.861], ["O", 0.7848, 0.0864, 0.7031], ["O", 0.2356, 0.4926, 0.9041], ["Ga", 0.8137, 0.7509, 0.8247], ["Ta", 0.1719, 0.0264, 0.8354], ["Ga", 0.8677, 0.2199, 0.7793], ["Ta", 0.9716, 0.5847, 0.7853], ["O", 0.5297, 0.8473, 0.6879], ["N", 0.6787, 0.3525, 0.9596], ["N", 0.8683, 0.6595, 0.9583], ["O", 0.3467, 0.2162, 0.8265], ["O", 0.2191, 0.3176, 0.7949], ["N", 0.164, 0.3163, 0.6398], ["O", 0.2207, 0.4617, 0.8426], ["Ta", 0.3102, 0.2271, 0.7827], ["O", 0.647, 0.5629, 0.6961], ["O", 0.3047, 0.1209, 0.7453], ["O", 0.5233, 0.5058, 0.8076], ["O", 0.9192, 0.2787, 0.7424], ["O", 0.1623, 0.3635, 0.9622], ["O", 0.8068, 0.9027, 0.6826], ["Ga", 0.5325, 0.3543, 0.8244], ["O", 0.6503, 0.2298, 0.7424], ["O", 0.7111, 0.8411, 0.9598], ["O", 0.7827, 0.9941, 0.7547], ["N", 0.691, 0.1019, 0.7972], ["Ga", 0.9293, 0.3257, 0.8893], ["N", 0.8437, 0.8856, 0.9103], ["Ta", 0.5169, 0.3383, 0.9408], ["O", 0.953, 0.611, 0.7458], ["Ga", 0.0116, 0.3101, 0.6538], ["O", 0.7066, 0.7857, 0.7978], ["O", 0.9629, 0.1637, 0.8017], ["O", 0.517, 0.7312, 0.8885], ["Ga", 0.4076, 0.7303, 0.7212], ["O", 0.933, 0.3406, 0.6846], ["Ga", 0.9121, 0.8352, 0.6624], ["Ta", 0.3473, 0.5666, 0.8723], ["O", 0.98, 0.2302, 0.9159], ["O", 0.8587, 0.6321, 0.8056], ["O", 0.9872, 0.4814, 0.9629], ["Ga", 0.7387, 0.1234, 0.8381], ["O", 0.2726, 0.7866, 0.7139], ["N", 0.4441, 0.9593, 0.7616], ["O", 0.8055, 0.6685, 0.6413], ["O", 0.3255, 0.6605, 0.6392], ["Ga", 0.5662, 0.1416, 0.7767], ["Ta", 0.8273, 0.6296, 0.7206], ["Ga", 0.8361, 0.4143, 0.6629], ["O", 0.3956, 0.9213, 0.9042], ["Ga", 0.4455, 0.4686, 0.7131], ["O", 0.6636, 0.4098, 0.8504], ["Ta", 0.0794, 0.2747, 0.831], ["Ta", 0.5907, 0.116, 0.9002], ["N", 0.6928, 0.5065, 0.913], ["Ta", 0.7875, 0.2645, 0.7161], ["O", 0.829, 0.1439, 0.6413], ["O", 0.9951, 0.0412, 0.9606], ["O", 0.0653, 0.1016, 0.715], ["O", 0.8642, 0.8155, 0.7304], ["N", 0.9191, 0.2706, 0.8514]]}, "definitions": "The barrier for holes is the channel's valence edge less the insulator's, and that for electrons is the insulator's conduction edge less the channel's. By our own rule, the glass's valence edge passes over one filled level for every 20 anions, which in oxides usually puts it 0.2 to 0.7 eV under the highest, and with nitrogen can put it further. Its conduction edge passes over up to as many empty levels that are spread over fewer than ten atoms.", "run_times": ["r²SCAN and HSE06 on the channel's crystal (4 atoms): 11 s on 16 vCPUs (Intel Xeon).", "melt, quench and vibrations of the glass with PET-MAD, 6 runs (107 atoms): 861 to 2,246 s each on 4 vCPUs (AMD EPYC, Intel Xeon).", "r²SCAN relaxation of the glass in the DFT code, 6 runs (107 atoms): 145 to 1,886 s each on 16 vCPUs (AMD EPYC).", "levels of the glass in the DFT code, once with HSE06 and twice with dielectric-dependent PBE0, 6 runs (107 atoms): 310 to 446 s each on 16 vCPUs (AMD EPYC, Intel Xeon).", "melt and quench of the insulator on the channel with PET-MAD, 10 runs (289 atoms): 1,033 to 3,364 s each on 16 vCPUs (AMD EPYC).", "r²SCAN relaxation of the stack in the DFT code, 10 runs (379 atoms): 379 to 850 s each on 16 vCPUs (AMD EPYC, Intel Xeon)."]}